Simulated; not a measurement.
{"formula": "CaMg2Au4", "space_group": "I4/mmm", "property": "electric field gradients and quadrupole couplings", "method": {"name": "r²SCAN", "program": "dft", "known_error": "These runs use's own PAW data, which differ from the ground state's."}, "notes": ["The gradients are for atoms at rest. Vzz is the tensor's principal value of largest size. A coupling is the size of eQVzz/h, for the isotope's tabulated quadrupole moment Q (Stone, IAEA, INDC(NDS)-0833, 2021).", "Spin–orbit coupling is left out, which can move the gradients at and beside Au. In our tests it moved some heavy elements' by next to nothing, and Bi's in Bi₂Se₃ by over half."], "caution": "Some of these results are doubtful; see the notes after them.", "values": {"sites": {"Ca": {"Vzz_1e21_V_per_m2": 1.41, "asymmetry": 0.0, "isotope": "43Ca", "quadrupole_coupling_size_MHz": 1.4, "highest_NQR_line_MHz": 0.299}, "Mg": {"Vzz_1e21_V_per_m2": -0.28, "asymmetry": 0.0, "isotope": "25Mg", "quadrupole_coupling_size_MHz": 1.35, "highest_NQR_line_MHz": 0.404}, "Au": {"Vzz_1e21_V_per_m2": 14.5, "asymmetry": 0.37, "Vzz_axis": "at right angles to c (towards a neighbouring Ca)", "isotope": "197Au", "quadrupole_coupling_size_MHz": 191, "highest_NQR_line_MHz": 97.9}}}, "structure": {"cell": {"a": 7.003, "c": 5.591}, "sites": [["Ca", "2a", 0, 0, 0], ["Mg", "4d", 0, 0.5, 0.25], ["Au", "8h", 0.2997, 0.2997, 0]], "relaxed_in": "r²SCAN", "starting_structure": "a calculated one from the Alexandria database"}, "ground_state": {"method": "r²SCAN", "program": "dft", "energy_above_hull_meV_per_atom": 5, "magnetic_order": "none"}, "notes_on_the_results": {"notes": ["By Löwdin's projections in the DFT code, Au's d orbitals hold 9.78 electrons, and dxy + dx²−y² − (dxz + dyz)/2 − dz² is 0.00, with z along the axis of Vzz. These counts move charge from anions to cations, so they compare only between sites with like neighbours, and to about 0.03 electron. A positive imbalance makes Vzz more positive, but uneven p orbitals, which aren't counted, often outweigh it.", "The gradient at Au is less sure than the known error says. Those of linear gold(I) were 11 to 38% too small, and those of square-planar gold(III) up to 1.9 mm/s off, most of all where the measured one is near zero.", "At Ca and Mg, a coarser mesh of k-points may change the gradient by up to a quarter, or by 0.04 × 10²¹ V/m² where it is small."]}, "run_times": {"this_property": ["r²SCAN single point with electric field gradients (7 atoms, 2,916 k-points): 28 s on 4 vCPUs (Intel Xeon).", "r²SCAN single point with electric field gradients on a coarser k-mesh as a check (7 atoms, 1,372 k-points): 28 s on 4 vCPUs (Intel Xeon).", "r²SCAN single point (7 atoms, 9×9×9 k-mesh): 16 s on 4 vCPUs (AMD EPYC).", "Together these used 4.8 vCPU-minutes."]}}